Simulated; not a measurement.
{"formula": "Ba4HfTi3O12", "space_group": "I4mm", "property": "barrier to an ion's migration", "of": {"ion": "Ba", "charge": 2, "mechanism": "vacancy", "path": "the easiest"}, "method": {"name": "r²SCAN in a supercell, on paths from nudged elastic bands in the learned potential PET-MAD", "program": "The DFT code, with UPET 0.3.1 and ASE 3.30 for the paths", "known_error": "For doubly charged ions in crystals without moments we have compared only four barriers with measurements, which plain r²SCAN missed by 0.1 to 0.3 eV, three of them too low; the highest of those barriers is about 2.7 eV."}, "notes": ["The barrier is the least energy, above the lowest form of one isolated vacancy, at which the hops that were found join into an endless path. The energy to make the vacancy, its binding to other defects, and zero-point motion are left out.", "The supercell has 80 atoms and repeats every 11.4 Å, with the crystal's lattice held. The vacancy is made by removing Ba²⁺, against a uniform background charge, so no polaron goes with it.", "The potential's own values and the size corrections come from structures that the learned potential PET-MAD relaxed and DFT didn't. The potential was trained on r²SCAN, and has no notion of charge.", "Each energy has its own size correction, for the strain between the defect and its periodic copies, which the potential finds in a cell of 320 atoms. By a sum over point charges, the charge's interaction with its copies makes the barrier too high by about 0.8 eV divided by the static permittivity, which wasn't calculated.", "Fixed settings of the search for hops, unless a run says otherwise: BFGS relaxes the defect's forms to 0.015 eV/Å or for 150 steps, whichever comes first. A band starts with 5 to 9 images between its ends, and has springs of 1 eV/Å² and the improved tangent. FIRE moves it to 0.3 eV/Å or for 25 steps, and then, with its top image climbing and looser limits for the others, to 0.04 eV/Å or for 80 steps. A band that passes a resting place is split there. A top image that hasn't settled is then moved on its own, by BFGS. A hop is given up if its ends relax to other places, if over 0.12 eV/Å is left on its top image, or if an atom jumps over 2.2 Å between images. In a larger cell BFGS relaxes each form and saddle to 0.01 eV/Å or for 110 steps, with a saddle kept from moving along its band. Any band still running 120 minutes into the search is stopped, and so is any relaxation at 180 minutes.", "Fixed settings of DFT's correction of a hop: it takes up to 10 quasi-Newton steps, which start from the potential's force constants and move no atom over 0.2 Å. They end once the next is predicted to change the energy by under 0.02 eV, or 0.06 after the last that is allowed, and that change is added. A saddle whose first forces reach 0.15 eV/Å (rms) is also tested by a step off it, if any step is left.", "The values leave out spin–orbit coupling.", "The remaining notes are on the crystal's structure and ground state.", "The gap in r²SCAN is typically 20 to 30% too narrow, by our tests."], "caution": "Some of these results are doubtful; see the notes after them.", "values": {"barrier_eV": 4.67, "path_crosses_the_crystal": "in the ab plane", "hops_calculated_in_DFT": [{"between": "two Ba sites", "length_Å": 4.02, "direction": "along a", "saddle_above_the_lowest_form_eV": 4.37}, {"between": "two Ba sites", "length_Å": 4.04, "direction": "along a", "saddle_above_the_lowest_form_eV": 4.67}], "neighbours_of_the_moving_ion": {"at_the_limiting_saddle": "4 O at 2.35 to 2.42 Å and 1 Hf at 3.03 Å", "nearest_other_atom_there": "Ti at 3.06 Å", "nearest_O_there_had_they_not_moved": "1.95 to 2.12 Å", "nearest_O_when_it_is_on_its_lattice_site": "12 at 2.83 to 2.92 Å"}, "size_correction_in_the_barrier_eV": -0.22, "by_the_learned_potential_alone": {"barrier_eV": 4.69, "energies_along_the_limiting_hop_without_size_correction_eV": [0.0, 0.64, 2.17, 3.97, 4.92, 4.01, 2.2, 0.68, 0.06], "limiting_hop_bows_by_Å": 0.0}}, "structure": {"cell": {"a": 8.061, "c": 8.185}, "sites": [["Ba", "8c", 0.2493, 0.2493, 0], ["Hf", "2a", 0, 0, 0.2527], ["Ti", "2a", 0, 0, 0.7507], ["Ti", "4b", 0, 0.5, 0.2377], ["O", "2a", 0, 0, 0.0001], ["O", "2a", 0, 0, 0.5129], ["O", "4b", 0, 0.5, 0.0154], ["O", "8d", 0.2496, 0, 0.7557], ["O", "8d", 0.2574, 0, 0.2584]], "relaxed_in": "r²SCAN", "starting_structure": "an ordered model of a disordered alloy, made by putting other elements into a structure from the Materials Project or the Crystallography Open Database and relaxing it with the learned potential PET-OMat"}, "ground_state": {"method": "r²SCAN", "program": "dft", "energy_above_hull_meV_per_atom": 8, "magnetic_order": "none"}, "notes_on_the_results": {"notes": ["In PET-MAD the perfect supercell is slightly unstable: relaxed from small random shifts, its atoms end up to 0.14 Å from their sites, and its energy falls by 4.5 meV per atom, or 0.36 eV in all. The hops are those of the distorted supercell, with one of each kind standing for the rest, though sites that should be alike differ by 0.06 eV.", "On the potential's vacancy and saddle, r²SCAN found forces of 0.09 eV/Å (rms). Relaxing them in r²SCAN moved atoms by up to 0.05 Å. That took 1 step for the vacancy and 1 step for the saddle.", "No barrier is given for all three directions, since the search in the learned potential found no path in all three directions among the hops of up to 6.3 Å that it screened. It dropped 6 of those, for lying over about 5 eV halfway or for sliding to another resting place. Longer hops weren't tried.", "The potential's own barrier is rough, as any over 3 eV is, since a potential learns few cells that are so squeezed.", "In the supercell the potential has 4.92 eV for the saddle that limits its own easiest path, and on the same structures, with no atom moved, a second potential, PET-OMat, has 4.92 eV.", "The search follows a limited number of forms and hops, and can miss a lower path. Of 8 candidate hops, 2 were followed to a saddle."]}, "run_times": {"this_property": ["The learned potential PET-MAD, relaxations and nudged elastic bands for a vacancy's hops (79 atoms, at least 2 paths, minima and saddles relaxed again with 319 atoms): 3.0 min on 16 vCPUs (Intel Xeon).", "The learned potential PET-MAD, finite-difference Hessian to precondition DFT's steps, 3 runs (79 atoms): 67 to 68 s each on 4 vCPUs (Intel Xeon), summing to 3.4 min.", "r²SCAN single point, 6 runs (79 atoms, 1 k-point, charged cell): 19 to 21 s each on 4 vCPUs (AMD EPYC), summing to 2.0 min.", "Together these used 69 vCPU-minutes."]}}